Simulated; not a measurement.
{"formula": "Tb3CuSiSe7", "space_group": "P6_3", "property": "point defect", "of": {"defect": "N on Se's site", "site": ["Se", "6c", 0.1017, 0.5794, 0.7425]}, "method": {"name": "DD-RSH-CAM supercell at one k-point, with the atoms held where r²SCAN left them after a search in PBEsol, and corrected for its size", "program": "VASP 6.6.1, with our DFT code for the band gap and the permittivities, and pydefect 0.10.1 for the correction", "known_error": "Four deep acceptors' levels were 0.4 to 1.2 eV deeper than measured."}, "notes": ["Charges from +1 to −1 were calculated, in a supercell of 48 atoms whose images lie 10.3 Å apart. There, at one mean-value k-point, away from Γ, VASP relaxed twelve defect structures with PBEsol, and then, with r²SCAN, the best at each charge that the defect held. A relaxation stops, often at its first step in the second functional, once it is predicted to gain under 4 meV more in the first or 8 meV in the second, and that gain is counted. One that runs out of steps may have up to 50 meV left. The size correction (after Kumagai and Oba) uses a static permittivity of 15.8 to 17.4 by axis. Of three sites it is on the one that is lowest at a charge of −1, by 0.12 and 0.82 eV in PBEsol. Its other charges were started only there, and on another site its levels may differ.", "Only the nearest neighbours are listed, so longer bonds may be left out.", "The remaining notes are on the crystal's structure and ground state.", "Tb is calculated as trivalent, with its 4f electrons held in the core, so their moment and levels are left out. Its PAW file is pslibrary's, regenerated with an added f projector that was set by agreement with VASP.", "r²SCAN puts Cu's and Ag's filled d levels too high, so such a compound's gap is typically 0.6 to 1.1 eV too narrow, and can close."], "caution": "Some of these results are doubtful; see the notes after them.", "values": {"host_band_gap_eV": 2.55, "stable_charges": [1, 0, -1], "further_charges_may_be_stable": true, "transition_levels": [{"charges": "+1/0", "above_valence_band_eV": 0.2, "below_conduction_band_eV": 2.36}, {"charges": "0/-1", "above_valence_band_eV": 0.55, "below_conduction_band_eV": 2.01}]}, "structure": {"cell": {"a": 10.329, "c": 6.017}, "sites": [["Tb", "6c", 0.1328, 0.3562, 0], ["Cu", "2a", 0, 0, 0.452], ["Si", "2b", "1/3", "2/3", 0.5903], ["Se", "2b", "1/3", "2/3", 0.2162], ["Se", "6c", 0.0985, 0.2595, 0.468], ["Se", "6c", 0.1017, 0.5794, 0.7425]], "relaxed_in": "r²SCAN", "starting_structure": "a calculated one from the Materials Project"}, "ground_state": {"method": "r²SCAN", "program": "our DFT code", "energy_above_hull_meV_per_atom": 0, "magnetic_order_without_4f_moments": "none"}, "notes_on_the_results": {"notes": ["VASP then ran DD-RSH-CAM on three of the defect's structures and on the perfect cell, with the atoms held. Those are the states that were stable in r²SCAN or might become so, and the hybrid hasn't tested any other charge. The valence-band top is the perfect cell's highest level, moved by r²SCAN's step from its k-point to the true top, and the gap of 2.6 eV is DD-RSH-CAM's by our DFT code. The 4f electrons of Tb are held in the core, so any band edge, level or trapping that they would bring is left out. DD-RSH-CAM's share of exact exchange falls from 100% at short range to 12% at long range, which is the inverse of the crystal's electronic permittivity, and is half way between at 0.4 Å. In our tests DD-RSH-CAM gives Cu₂O its measured gap, but makes those of CuCl, CuBr and CuI 0.5 to 0.8 eV too wide.", "As the Fermi level rises through the gap, the defect's charge goes from +1 to 0, then −1. (+1/0) lies 0.20 eV above the valence-band top and 2.36 eV below the conduction-band bottom. (0/−1) lies 0.55 eV above the valence-band top and 2.01 eV below the conduction-band bottom.", "Counting from the valence-band top, the study from r²SCAN's energies, in HSE06's gap of 2.4 eV, has (0/−1) at 0.35 eV. That puts (0/−1) 2.00 eV below HSE06's conduction-band bottom. That study's energy at a charge of 0 isn't plain r²SCAN's, whose self-interaction tends to spread a carrier. The trapped hole's energy is taken from its orbital, as calculated in the same structure without that carrier.", "At a charge of −1, it has 1 Si at 1.71 Å and 3 Tb at 2.19 to 3.12 Å, where Se had 1 Si at 2.28 Å and 3 Tb at 2.93 to 3.17 Å, and lies 0.3 Å off the site, and one Tb atom has moved 1.3 Å towards the defect's site. At a charge of 0, with one unpaired electron and 81% of the atoms' spin on one Cu, it has 1 Si at 1.69 Å and 2 Tb at 2.26 Å, where Se had 1 Si at 2.28 Å and 3 Tb at 2.93 to 3.17 Å (of which 1 Tb is now 3.85 Å away), and lies 0.6 Å off the site. At a charge of +1, it has 1 Si at 1.77 Å, 1 Se at 2.00 Å and 2 Tb at 2.52 to 2.57 Å, where Se had 1 Si at 2.28 Å and 3 Tb at 2.93 to 3.17 Å (of which 1 Tb is now 4.45 Å away), and lies 1.4 Å off the site.", "With self-interaction taken out, the study in r²SCAN traps a hole 0.35 eV from the valence-band top, at a charge of 0. Methods can differ by half an eV or more on such a carrier, even on one structure.", "No starting structure put a second hole into the first one's distortion, so a state with two may lie lower than any here, which would deepen its level or add one."]}, "run_times": {"this_property": ["Our DFT code, r²SCAN DFPT permittivity and Born charges with their ground state (24 atoms, 45 k-points, 288-point k-mesh for the field's response in a reduced basis): 11 min on 16 vCPUs (AMD EPYC).", "Our DFT code, RPA@r²SCAN dielectric matrix at one q-point with its ground state (24 atoms, 2 k-points, 2,319 empty bands, 100 eV screening cutoff): 6.6 min on 16 vCPUs (Intel Xeon).", "Our DFT code, DD-RSH-CAM single point (24 atoms, 36 k-points): 6.0 min on 32 vCPUs (Intel Xeon).", "Our DFT code, DD-RSH-CAM's screened stand-in single point with band energies (24 atoms, 36 k-points, bands at 2 k-points): 4.9 min on 32 vCPUs (Intel Xeon).", "Our DFT code, r²SCAN single point (24 atoms, 36 k-points): 37 s on 4 vCPUs (Intel Xeon).", "Our DFT code, HSE06 single point with band energies (24 atoms, 36 k-points, bands at 2 k-points): 7.5 min on 32 vCPUs (Intel Xeon).", "Our DFT code, r²SCAN single point with band energies (24 atoms, 45 k-points, bands at 4 k-points): 41 s on 4 vCPUs (Intel Xeon).", "Our DFT code, r²SCAN DFPT Γ-point phonons, permittivity and Born charges with their ground state (24 atoms, 45 k-points, 288-point k-mesh for the field's response in a reduced basis): 69 min on 16 vCPUs (AMD EPYC).", "pydefect, finite-size charge corrections, 24 runs: 2 to 4 s each on 4 vCPUs (AMD EPYC), summing to 67 s.", "Its runs, timed or not, include those on the perfect crystal, and the semilocal search for the defect's structures."]}}